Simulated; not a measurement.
{"step": "NH3* → NH2* + H*", "covered_by": "(MeCp)*, 3 in the cell, or 1.9 a nm²", "abbreviations": {"MeCp": "methylcyclopentadienyl, C6H7"}, "face": "Rh(111)", "about": "Part of a network of reactions for the thermal atomic layer deposition of Rh on itself. The slab was cut from the crystal at rev-vdW-DF2's lattice (a = 3.811 Å), and is 6.6 Å thick, with its lowest 50% of atoms held. In rev-vdW-DF2's tests of this slab with Cl, CO and an adatom, a finer k-mesh than the energies' moved an energy of adsorption by up to 0.01 eV (0.6%), a wider cell (where the site was the same) by 0.04 eV (2.1%), and more held layers by 0.06 eV (3.0%), where the percentages are of those energies' mean size. The clean slab has no moment in rev-vdW-DF2, but r²SCAN+rVV10 has a magnetic state that is 3 meV an atom lower, which isn't used.", "method": "Plane-wave PAW DFT in our DFT code. rev-vdW-DF2 made the structures and vibrations, from starts that learned potentials proposed, and r²SCAN+rVV10, optB88-vdW and RPBE are single points on those structures. optB88-vdW is close kin to rev-vdW-DF2, so their agreement shows little. RPBE has no dispersion, so it binds large fragments too weakly, to the slab and to each other. A star marks what is adsorbed. Energies are electronic, with no zero-point energy unless they say so. PET-MAD ran with D3 dispersion. The slab is Rh100, with its lowest 50 atoms held, in a cell of 1.57 nm² by 25 Å, with a dipole correction. Its k-mesh is 2×2 shifted for structures and 3×3 for energies, which are extrapolated from a Gaussian smearing of 0.2 eV. Each energy had a search for lower electronic states. rev-vdW-DF2's also tested for a magnet, and the other methods have spin only where it found one. In a bond or a structure the slab's atoms are marked (s) and the layer's (l), and z is from the slab's highest atom under the layer alone. Atoms count as bonded within 1.22 times the sum of their covalent radii plus 0.1 Å, and hollows of different stacking aren't told apart. Wavenumbers are with the slab held still, so by the reduced mass the stretch of a bond to one of its atoms is too low, by up to about half where that atom is much the lighter. The layer is held still too, so the stretch of a heavy atom's bond to one of its light atoms can be several times too low. The layer's copies are spectators, and whatever the equation names is added to them. Every structure has that same count, which stay whole on the slab but are arranged anew, and its energy is taken against the layer alone, as its own search arranged it, which needn't be the lowest way. What is added can squeeze the spectators into the rest of a small cell, which can cost more than on a wide face at this coverage. Only a metal atom that is added, bare or in a complex, may bond to spectators, and not if one of its ligands is their like. Any other bond to one counts as another species, and so as another step. Whether such a layer would form, or last at a process's temperature, isn't tested here. Each reactant and product is at its lowest found, in a cell of its own with the whole layer.", "the_layer_alone_in_rev-vdW-DF2": {"copies_by_their_bonds": {"C to 1 Rh (×5)": 3}}, "search": "The learned potential PET-MAD began 18 scans and 40 guesses with the bonds half made, tried tops in 112 further arrangements of the spectators, and refined the lowest. DFT tried 3 of its lowest paths, and a lower one may exist. Moves between sites, of the spectators too, are taken to be faster than the step.", "known_errors": ["Against 15 barriers of small molecules on Ru, Rh, Ir and NiAl, derived from measurements (three are those of functionals that match molecular beams, one of them RPBE), the mean absolute error was 0.41 eV (46% of the mean size) in rev-vdW-DF2, 0.50 (55%) in r²SCAN+rVV10, 0.35 (39%) in optB88-vdW and 0.16 (18%) in RPBE. On average rev-vdW-DF2 put the 7 from the gas 0.56 eV (77%) too low, the 5 splittings on the surface 0.29 eV (31%) too low and the 3 recombinations 0.28 eV (22%) too high. In rev-vdW-DF2, 29 differences between them of over 0.2 eV (0.87 on average) were 58% off, and 86% had the right sign. So rev-vdW-DF2 missed our pass mark (0.2 eV and 25%, with differences under 50% off and 85% right in sign). RPBE met it. Trends between faces are barely tested. No measured case had a halogen, a precursor or a large ligand, or was on Mo or a silicide.", "That check is of clean faces. Among spectators only two values were checked, water's binding among O on Ru and CO's barrier to burning among O on Rh (with 0.44 of a layer, against the measured 0.5), and the mean absolute error was 0.18 eV (20% of the mean size) in rev-vdW-DF2, 0.33 (37%) in r²SCAN+rVV10, 0.18 (21%) in optB88-vdW and 0.27 (30%) in RPBE. These are too few for a pass.", "A lower arrangement may exist. A fragment that is no step's reactant has seldom had such a start.", "Of 161 random states and tops on covered faces, a search twice as long from another seed found one lower by over 0.1 eV for 29 (18%), by 1.12 eV at most, and only a higher one for 25. It found one for 1 of the 2 that had none.", "In 14 random cases with no spin in the narrower cells, VASP's r²SCAN+rVV10 gave the saddles' heights over their two ends within 0.008 eV of this program's on average (1.0% of their mean size), and 0.04 eV at worst."], "outcome": "The top is a saddle that was converged on DFT's forces, with a negative curvature along its mode. DFT relaxations from its two sides gave the structures before and after it. Those could stop at 0.05 eV/Å, so either may be a shelf and no true minimum.", "top_above_the_reactants_eV": {"covered": {"rev-vdW-DF2": 1.28, "r²SCAN+rVV10": 1.34, "optB88-vdW": 1.32, "RPBE": 1.23, "range": "0.11 eV, 9% of their mean size (0.06 eV without RPBE)"}, "clean": {"rev-vdW-DF2": 1.37, "r²SCAN+rVV10": 1.38, "optB88-vdW": 1.42, "RPBE": 1.52}}, "top_above_the_free_molecule_eV": {"covered": {"rev-vdW-DF2": 0.41, "r²SCAN+rVV10": 0.37, "optB88-vdW": 0.43, "RPBE": 1.03, "range": "0.66 eV, 118% of their mean size (0.06 eV without RPBE)", "signs": "agree"}, "clean": {"rev-vdW-DF2": 0.23, "r²SCAN+rVV10": 0.12, "optB88-vdW": 0.29, "RPBE": 0.93}}, "top_above_the_products_eV": {"covered": {"rev-vdW-DF2": 1.21, "r²SCAN+rVV10": 1.34, "optB88-vdW": 1.19, "RPBE": 1.07, "range": "0.27 eV, 22% of their mean size (0.15 eV without RPBE)"}, "clean": {"rev-vdW-DF2": 1.23, "r²SCAN+rVV10": 1.33, "optB88-vdW": 1.24, "RPBE": 1.22}}, "reaction_energy_eV": {"covered": {"rev-vdW-DF2": 0.08, "r²SCAN+rVV10": 0.0, "optB88-vdW": 0.12, "RPBE": 0.16, "range": "0.16 eV, of values near zero (0.12 eV without RPBE)", "signs": "too near zero to tell"}, "clean": {"rev-vdW-DF2": 0.13, "r²SCAN+rVV10": 0.05, "optB88-vdW": 0.19, "RPBE": 0.29}}, "rise_of_the_top_from_the_clean_face_eV": {"rev-vdW-DF2": 0.18, "r²SCAN+rVV10": 0.25, "optB88-vdW": 0.14, "RPBE": 0.1, "range": "0.15 eV, 90% of their mean size (0.11 eV without RPBE)", "signs": "agree"}, "rates": {"about": "By transition-state theory, at kT/h over the highest in free energy of the top and the two sides, with no tunnelling, diffusion or count of equivalent paths. Where two fragments meet, a constant is per site, and is to be multiplied by both coverages. The adsorbate's atoms vibrate harmonically on a rigid slab, with imaginary modes and those under 50 cm⁻¹ raised to that, which understates the entropy of what is loosely bound. They leave out the layer's own vibrations and the entropy of its arrangements.", "°C": [200, 300, 400], "forward": {"rev-vdW-DF2_zero_point_change_to_the_top_eV": -0.27, "rev-vdW-DF2_prefactor_over_the_top_at_300_°C_per_s": "3.8e+12", "log10_rate_constant_per_s": {"rev-vdW-DF2": [1.7, 3.7, 5.1], "r²SCAN+rVV10": [1.1, 3.2, 4.7], "optB88-vdW": [1.4, 3.4, 4.9], "RPBE": [2.3, 4.2, 5.5], "range": [1.2, 1.0, 0.8], "range_without_RPBE": [0.6, 0.5, 0.4]}}, "backward": {"rev-vdW-DF2_zero_point_change_to_the_top_eV": -0.12, "rev-vdW-DF2_prefactor_over_the_top_at_300_°C_per_s": "5.0e+13", "log10_rate_constant_per_s": {"rev-vdW-DF2": [1.9, 4.1, 5.6], "r²SCAN+rVV10": [0.5, 2.9, 4.6], "optB88-vdW": [2.1, 4.2, 5.8], "RPBE": [3.4, 5.3, 6.7], "range": [2.9, 2.4, 2.1], "range_without_RPBE": [1.6, 1.3, 1.2]}}, "from_the_gas": {"about": "Of an ideal gas that is trapped at every collision, and then either leaves or takes this step, on 15 sites a nm². It assumes a free way to where the path begins, which may be a ready hole in the layer, so the real chance may be orders of magnitude lower.", "collisions_per_site_and_s_at_10_Pa": [20000.0, 18000.0, 16000.0], "log10_chance_per_collision_if_the_way_in_is_free": {"rev-vdW-DF2": [-5.4, -4.8, -4.4], "r²SCAN+rVV10": [-4.9, -4.4, -4.0], "optB88-vdW": [-5.6, -5.0, -4.5], "RPBE": [-11.9, -10.2, -9.0], "range": [7.0, 5.8, 5.0], "range_without_RPBE": [0.7, 0.6, 0.5]}}}, "in_rev-vdW-DF2": {"apart": {"NH3*": "N to 1 Rh", "H*": "H to 3 Rh", "NH2*": "N to 2 Rh"}, "along_the_path": {"before": {"eV_against_the_top_on_the_structures_mesh": -1.17, "parting_N1–H2_Å": 1.02, "bonded": "N to 1 Rh"}, "top": {"eV_against_the_top_on_the_structures_mesh": 0.0, "parting_N1–H2_Å": 1.65, "bonded": "N to 1 Rh; H to 2 Rh"}, "after": {"eV_against_the_top_on_the_structures_mesh": -0.58, "parting_N1–H2_Å": 3.2, "bonded": "N to 1 Rh; H to 3 Rh"}}, "at_the_top": {"bonds_to_the_slab_Å": {"N1–Rh(s)": [2.03], "H2–Rh(s)": [1.84, 1.87]}, "own_bonds_Å": {"N1–H3": 1.02, "N1–H4": 1.02}, "bader_charge_e": -0.22, "bader_charges_e": {"N1": -0.97, "H2": 0.05, "H3": 0.35, "H4": 0.35}, "work_function_eV": {"the_layer_alone": 3.85, "with_it": 3.74}, "wavenumbers_cm-1": "909i 119 168 338 371 448 561 651 891 1425 3346 3476", "to_the_nearest_spectators_Å": ["N1–H(l) 2.89", "H4–H(l) 3.14", "H4–H(l) 3.26"], "structure_Å": "N1 0.00 0.00 1.83; H2 -1.25 0.72 1.03; H3 0.47 0.71 2.39; H4 -0.34 -0.78 2.39; Rh(s) 0.53 -0.30 -0.11; Rh(s) -2.20 -0.28 -0.18; Rh(s) -0.83 2.07 -0.19; H(l) 2.79 -0.47 2.41; H(l) -1.35 -3.75 2.34; H(l) 1.10 -3.70 2.44"}}, "notes": ["Some of the clean face's values are from a cell of another width."], "run_times": ["a search for a fragment's layers with the learned potential PET-MAD (191 atoms): 3,828 s on 16 vCPUs (AMD EPYC).", "anneals by molecular dynamics, and relaxations with a learned potential, and not DFT (139 atoms): 109 s on one shared H100.", "relaxations with a learned potential, and not DFT (139 atoms): 2 s on one shared H100.", "rev-vdW-DF2 relaxation of a slab in our DFT code, 4 runs (139 atoms): 261 to 433 s each on 16 vCPUs (AMD EPYC).", "a run of our DFT code that needed more memory (139 atoms): 1,418 s on 16 vCPUs (AMD EPYC).", "rev-vdW-DF2 single point on a slab in our DFT code, with a search for lower electronic states (139 atoms): 635 s on 32 vCPUs (AMD EPYC).", "a search for a fragment's poses with the learned potential PET-MAD (104 atoms): 98 s on 16 vCPUs (AMD EPYC).", "a search for a step's saddles with the learned potential PET-MAD, 2 runs (104 to 143 atoms): 1,232 to 4,333 s each on 16 vCPUs (AMD EPYC, Intel Xeon).", "a search for a fragment's poses among spectators with the learned potential PET-MAD (143 atoms): 390 s on 16 vCPUs (AMD EPYC).", "rev-vdW-DF2 search for a saddle and its ends in our DFT code, with the learned potential PET-MAD choosing the steps (143 atoms): 2,128 s on 16 vCPUs (Intel Xeon).", "rev-vdW-DF2 single point on a slab in our DFT code, with a search for lower electronic states, 3 runs (139 to 143 atoms): 92 to 1,390 s each on 16 vCPUs (AMD EPYC, Intel Xeon).", "r²SCAN+rVV10 single point on a slab in our DFT code, with a search for lower electronic states, 2 runs (139 to 143 atoms): 482 to 1,041 s each on 16 vCPUs (Intel Xeon).", "optB88-vdW single point on a slab in our DFT code, with a search for lower electronic states, 2 runs (139 to 143 atoms): 456 to 469 s each on 16 vCPUs (Intel Xeon).", "RPBE single point on a slab in our DFT code, with a search for lower electronic states, 2 runs (139 to 143 atoms): 117 to 128 s each on 16 vCPUs (AMD EPYC, Intel Xeon).", "rev-vdW-DF2 force constants of an adsorbate by finite differences in our DFT code (143 atoms): 1,092 s on 16 vCPUs (Intel Xeon)."]}